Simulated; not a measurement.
{"formula": "La2Pt4GaGe3", "space_group": "P-4m2", "property": "orbital make-up of the electronic states", "method": {"name": "r²SCAN, with Löwdin's projections of the states", "program": "our DFT code", "known_error": "In our tests on 61 crystals, our DFT code and VASP agreed within 0.05 eV on a centre and 1 point on a share nine times in ten, but another choice of orbitals often changes a share by 10 to 60% of itself, and typically moves a centre by 0.1 eV, or by 0.3 for an early metal's d and 0.7 for a metal's p."}, "notes": ["Our DFT code projects the states on free atoms' orbitals, made orthogonal by Löwdin's method, and our own script averages over energy, so counts and shares are approximate.", "A shell's centre is the mean energy of the middle 80% of its filled states, over all its element's atoms, and its marks are the means around their 10% and 90% points. Its count includes its share of the bonds, so a formally empty shell has one too.", "Energies are from the Fermi level, and states are counted down to −12 eV, or −17 for La 5d, Ga 4s, Ga 4p, Ge 4s and Ge 4p. A shell may have gaps between its marks, so its centre is a mean and needn't be a level. Weight in a distant band can pull a mark far out, and the centre too.", "Densities of states are of both spins, and are converged to about 5%, except beside narrow peaks and in dips. Those at the Fermi level are averaged over about 0.1 eV, so beside a steep edge they take in its tail.", "The rest of the states lies in shells that aren't named, such as most elements' outer s, or in no orbital, as between the atoms. Most metals' empty p shells aren't projected on, so their neighbours' counts and shares take in part of that weight.", "The d shell of La is wide enough to take in part of the neighbours' states, so its weight in the filled states and at the Fermi level can be too high.", "The f shell of La is empty in the free atom, so its count is mixed in from other states, and its weight in the filled states and at the Fermi level depends much on the projection.", "These states are calculated without spin–orbit coupling, which would split Pt 5d."], "structure": {"cell": {"a": 4.384, "c": 10.122}, "sites": [["La", "2g", 0, 0.5, 0.2535], ["Pt", "1a", 0, 0, 0], ["Pt", "1b", 0.5, 0.5, 0], ["Pt", "2g", 0, 0.5, 0.6267], ["Ga", "1c", 0.5, 0.5, 0.5], ["Ge", "1d", 0, 0, 0.5], ["Ge", "2g", 0, 0.5, 0.8719]], "relaxed_in": "r²SCAN", "starting_structure": "a calculated one from the Alexandria database"}, "values": {"filled_shells": {"La 5d": {"electrons_per_atom": 2.1, "centre_eV": -2.79, "lower_mark_eV": -8.0, "upper_mark_eV": -0.3}, "La 4f": {"electrons_per_atom": 0.2, "centre_eV": -2.22, "lower_mark_eV": -5.4, "upper_mark_eV": -0.3}, "Pt 5d": {"electrons_per_atom": 8.9, "centre_eV": -3.8, "lower_mark_eV": -5.6, "upper_mark_eV": -1.9}, "Ga 4s": {"electrons_per_atom": 1.2, "centre_eV": -6.74, "lower_mark_eV": -9.2, "upper_mark_eV": -1.8}, "Ga 4p": {"electrons_per_atom": 2.1, "centre_eV": -3.34, "lower_mark_eV": -8.0, "upper_mark_eV": -0.4}, "Ge 4s": {"electrons_per_atom": 1.4, "centre_eV": -9.25, "lower_mark_eV": -10.6, "upper_mark_eV": -2.9}, "Ge 4p": {"electrons_per_atom": 2.8, "centre_eV": -3.78, "lower_mark_eV": -6.3, "upper_mark_eV": -0.6}}, "states_at_the_fermi_level_per_eV_per_atom": 0.5, "mean_states_per_eV_per_atom_in_ranges_from_the_fermi_level": {"−1.5 to 0 eV": 0.51, "−0.3 to 0 eV": 0.48, "0 to 0.3 eV": 0.53, "0 to 1.5 eV": 0.39}, "shares_at_the_fermi_level_percent": {"La 5d": 29, "Pt 5d": 26, "Ge 4p": 24, "Ga 4p": 9, "La 4f": 3, "Ge 4s": 2, "Ga 4s": 1, "the rest": 7}, "states_at_the_fermi_level_per_eV_per_atom_of_its_element": {"La 5d": 0.71, "La 4f": 0.081, "Pt 5d": 0.32, "Ga 4s": 0.033, "Ga 4p": 0.46, "Ge 4s": 0.028, "Ge 4p": 0.4}}, "ground_state": {"method": "r²SCAN", "program": "our DFT code", "energy_above_hull_meV_per_atom": 0, "magnetic_order": "none"}, "notes_on_the_results": {"notes": ["Within 1.5 eV of the Fermi level the density of states, per eV and atom and averaged over about 0.1 eV, is highest (0.78) at −0.65 eV. It stays above half of that from −1.13 to +0.53 eV. Within 1.5 eV of the Fermi level it is lowest (0.26) at the upper end of that range."]}, "run_times": {"this_property": ["Our DFT code, r²SCAN single point with density of states (10 atoms, 256 k-points, 1,575-point k-mesh for the density of states): 28 s on 16 vCPUs (AMD EPYC)."]}}